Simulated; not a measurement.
{"formula": "ZrNbMn2", "space_group": "P4/mmm", "property": "magnetic ground state among collinear orders", "method": {"name": "r²SCAN", "program": "dft", "known_error": "On metals of V to Ni other than oxides and halides in our tests, it told rightly whether a magnet has a net moment or is an antiferromagnet in 82 of 96, made strong magnets' net moments 14% too large on average, and gave moments to 13 of 22 that have no magnetic order. Its competing phases and elements may have used any of our builds. Put on one zero, their energies agreed within 0.13 meV per atom in nine of ten, but about one magnetic run in fifty ended in another state."}, "notes": ["The moments are spins alone, and a site's is that within a sphere whose radius is about 0.4 of its atom's shortest bond.", "Plain r²SCAN's moments in the antiferromagnetic metals that we tested were about right where the measured ones are large, but 1 to 2 μB too high where those are about 2 μB or less. Plain r²SCAN also gives moments, small or large, to many metals that have no magnetic order.", "r²SCAN's large moments on Mn made several metals' volumes over 5% too large in our tests."], "caution": "Some of these results are doubtful; see the notes after them.", "structure": {"cell": {"a": 4.182, "c": 3.973}, "sites": [["Zr", "1a", 0, 0, 0], ["Nb", "1c", 0.5, 0.5, 0], ["Mn", "2e", 0, 0.5, 0.5]], "relaxed_in": "r²SCAN", "starting_structure": "a calculated one from the Alexandria database"}, "values": {"magnetic_order": "antiferromagnetic", "kind_of_order_is_decided_in_this_method": true, "net_moment_μB_per_formula_unit": 0.0, "site_moments_μB": {"Mn": [3.56, -3.56]}, "list_of_orders": [{"order": "the ground state's order (spins opposed in none of the Mn–Mn pairs at 2.96 Å and all at 3.97 Å)", "energy_meV_per_magnetic_atom": -227}, {"order": "parallel spins on Mn with Nb opposed", "energy_meV_per_magnetic_atom": 0}, {"order": "spins opposed in all of the Mn–Mn pairs at 2.96 Å and all at 3.97 Å", "energy_meV_per_magnetic_atom": 47}, {"order": "spins opposed in all of the Mn–Mn pairs at 2.96 Å and none at 3.97 Å", "energy_meV_per_magnetic_atom": 84}]}, "ground_state": {"method": "r²SCAN", "program": "dft", "energy_above_hull_meV_per_atom": 131}, "notes_on_the_results": {"notes": ["By their coarse meshes of k-points, the list's energies can be several meV off.", "The crystal's relaxation moved far from the starting structure.", "Spins are parallel out to 2.96 Å, and opposed in all of the Mn–Mn pairs at 3.97 Å and in none at 4.18 Å. The spins form alternating (001) layers, 4.0 Å apart.", "This is the lowest state found from 27 collinear starts. The list's distances and energies, per Mn, are from rougher runs with fewer k-points, on one structure close to the final one. With the two compared states relaxed and with the full k-points, this state lies 197 meV per Mn below parallel spins. The list leaves out further states, from +98 up."]}}